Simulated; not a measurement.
{"formula": "Cu2CdSnSe2S2", "space_group": "Fmm2", "property": "surface energy and band edges", "of": {"face": "(0 1 0)", "terminations": ["S, with 2 Cu at 0.09 Å beneath it as cut", "CdSnSe2, with S at 1.93 Å beneath it as cut"]}, "method": {"name": "r²SCAN on a slab, with HSE06 for the band edges that are marked so", "program": "dft", "known_error": "In our tests on ten faces, ionisation energies were on average 0.4 eV off in HSE06 and 0.8 in r²SCAN, and up to 1.1 and 1.7 too low (MgO), and seven faces' affinities 0.3 and 0.4 eV off on average, and up to 0.9 and 1.2; the surface energy is untested."}, "notes": ["The band edges given are the crystal's own.", "The surface stress is rough: in our test on one face of a metal, it went from 0.8 to 1.9 N/m with the mesh and the thickness.", "The cut breaks 4.4 Cu–Se (2.44 Å), 2.2 Cd–S (2.56 Å) and 2.2 Sn–S (2.47 Å) bonds per nm², for the two new faces together.", "The slab's two sides differ, so its energy and stress are their means, and any pair of numbers is in the order of the terminations.", "The slab is bare and stoichiometric. A learned potential (PET-OMat) chose its cut and starting positions, from which r²SCAN relaxed it, with its middle held. A reconstruction may have been missed.", "The values leave out spin–orbit coupling.", "The remaining notes are on the crystal's structure and ground state.", "r²SCAN puts Cu's and Ag's filled d levels too high, so such a compound's gap is typically 0.6 to 1.1 eV too narrow, and can close."], "caution": "Some of these results are doubtful; see the notes after them.", "values": {"mean_surface_energy_J_per_m2": 0.48, "ionisation_energy_eV": [5.65, 5.29], "electron_affinity_eV": [5.46, 5.1], "ionisation_energy_hse06_eV": [6.14, 5.64], "electron_affinity_hse06_eV": [5.28, 4.78], "work_function_eV": [5.62, 5.27], "mean_tensile_surface_stress_averaged_over_directions_N_per_m": 0.5, "outer_atoms_move_out_from_slab_middle_A": [{"S": 0.1}, {"Cd": -0.48, "Sn": 0.29, "Se": 0.1}]}, "structure": {"cell": {"a": 8.08, "b": 8.071, "c": 11.194}, "sites": [["Cu", "8b", 0.25, 0.25, 0], ["Cd", "4a", 0, 0, 0.2282], ["Sn", "4a", 0, 0, 0.7345], ["Se", "8d", 0.2464, 0, 0.8776], ["S", "8c", 0, 0.2393, 0.5976]], "relaxed_in": "r²SCAN", "starting_structure": "a calculated one from the Open Quantum Materials Database", "slab": {"atoms": 40, "thickness_A": 20.2, "surface_cell": {"a": 6.9, "b": 6.9, "gamma": 108.4}}}, "ground_state": {"method": "r²SCAN", "program": "dft", "energy_above_hull_meV_per_atom": 20, "magnetic_order": "none"}, "notes_on_the_results": {"notes": ["The slab has no gap, because its faces have states of their own or charge passes between them. Moments or a larger reconstruction could open a gap and lower the energy.", "HSE06 was run on a mesh that is coarse for a slab with no gap, so its band edges are less sure."]}, "run_times": {"this_property": ["The learned potential PET-OMat, first guess at the structure, which DFT may not use (8 atoms): 6 s on 4 vCPUs (Intel Xeon).", "The learned potential PET-OMat, screening and relaxations of candidate slabs, 4 runs (at most 128 atoms): from 45 s (1 face) to 4.3 min (13 faces) on 16 vCPUs, summing to 7.2 min.", "r²SCAN single point, 16 runs: from 26 s (32 atoms, 25 k-points, cell with vacuum) to 1.9 min (48 atoms, 56 k-points, cell with vacuum) on 16 vCPUs (AMD EPYC), summing to 16 min.", "r²SCAN single point, 6 runs: from 15 s (8 atoms, 225 k-points) to 34 s (24 atoms, 9 k-points, cell with vacuum) on 4 vCPUs (AMD EPYC), summing to 2.4 min.", "r²SCAN relaxation in a fixed cell, 6 runs (cell with vacuum): from 24 s (24 atoms, 16 k-points, 5 steps) to 1.8 min (40 atoms, 36 k-points, 6 steps) on 16 vCPUs (AMD EPYC), summing to 5.6 min.", "HSE06 single point with band energies, 2 runs (8 atoms, 75 k-points): 18 s (bands at 2 k-points) and 26 s (bands at 4 k-points) on 16 vCPUs (AMD EPYC).", "HSE06 single point, 3 runs: from 18 s (8 atoms, 75 k-points) to 86 s (24 atoms, 9 k-points, cell with vacuum) on 16 vCPUs (AMD EPYC), summing to 3.1 min.", "r²SCAN single point with band energies, 2 runs (8 atoms, bands at 1 k-point): 9 s (75 k-points) and 11 s (5×5×5 k-mesh) on 4 vCPUs (AMD EPYC).", "Together these used 8.9 vCPU-hours.", "These runs were for 4 cuts of its faces together."]}}